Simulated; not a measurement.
{"formula": "Na4CoRh3O8", "space_group": "R-3m", "property": "relaxed structure and formation energy", "method": {"name": "r²SCAN+U (U = 2.3 eV on Co)", "program": "dft", "known_error": "On oxides and halides with a U in our tests, it missed measured formation enthalpies by 0.03 eV per atom and volumes by 1% on average. Its competing phases and elements may have used any of our builds. Put on one zero, their energies agreed within 0.13 meV per atom in nine of ten, but about one magnetic run in fifty ended in another state."}, "notes": ["A learned potential took the relaxation's first steps, and DFT finished it. No distortion of lower symmetry was looked for, except any that an order of spins or orbitals brings, so the crystal may be unstable against one.", "The hull is built from a list of measured and predicted phases of these elements, in the same method. Most of those were relaxed by a learned potential and then loosely by DFT, which in a few left the potential's cell as it was.", "The energies of the metals with a U, and of O₂, F₂ and Cl₂, each have a shift that is fitted to measured formation enthalpies.", "A label such as Na1 counts that element's sites, in the structure's order.", "The formation energy is relative to bcc Na, Co's fitted energy, fcc Rh and O₂'s fitted energy.", "Our list of phases has no other structure of this formula, so none was compared.", "In a compound of low-spin Fe, Co or Ni without moments, the gap in r²SCAN+U can be too wide as well as too narrow."], "caution": "Some of these results are doubtful; see the notes after them.", "values": {"formation_energy_eV_per_atom": -1.444, "energy_above_hull_meV_per_atom": 7, "band_gap_eV": 1.61, "density_g_per_cm3": 5.87, "volume_Å3_per_atom": 10.39, "magnetic_order": "none", "dimensions_of_bonding": 3, "is_polar": false, "nearest_neighbours_Å": {"Co–O": 1.97, "Rh–O": 2.05, "Na–O": 2.33}, "neighbours": {"Na1": "6 O at 2.41 Å [NaO₆ octahedron, angles 83 to 97°]", "Na2": "6 O at 2.33 Å [NaO₆ octahedron, angles 78 to 102°]", "Co": "6 O at 1.97 Å [CoO₆ octahedron, angles 84 to 96°]", "Rh": "6 O (2 at 2.05 and 4 at 2.07 Å) [RhO₆ octahedron, angles 79 to 101°]", "O1": "3 Rh at 2.05 Å and 3 Na at 2.33 Å", "O2": "1 Co at 1.97 Å, 2 Rh at 2.07 Å and 3 Na (2 at 2.33 and 1 at 2.41 Å)"}, "shortest_distances_of_other_pairs_Å": {"Na–Na": 3.06, "Co–Rh": 3.06, "Rh–Rh": 3.06, "Na–Co": 3.12, "Na–Rh": 3.12}, "lowest_mixture_of_other_formulas": [{"formula": "NaRhO2", "space_group": "R-3m", "share_of_atoms": 0.75, "formation_energy_eV_per_atom": -1.425, "structure_is_from": "the Materials Project"}, {"formula": "NaCoO2", "space_group": "R-3m", "share_of_atoms": 0.25, "formation_energy_eV_per_atom": -1.532, "structure_is_from": "the Materials Project"}], "energy_above_that_mixture_meV_per_atom": 7}, "structure": {"cell": {"a": 6.115, "c": 15.408}, "sites": [["Na", "3a", 0, 0, 0], ["Na", "9e", 0.5, 0, 0], ["Co", "3b", 0, 0, 0.5], ["Rh", "9d", 0.5, 0, 0.5], ["O", "6c", 0, 0, 0.2345], ["O", "18h", 0.1741, 0.8259, 0.1011]], "relaxed_in": "r²SCAN+U (U = 2.3 eV on Co)", "before_relaxation": {"source": "a calculated one from the Alexandria database", "space_group": "R-3m", "cell": {"a": 6.284, "c": 15.723}, "sites": [["Na", "3a", 0, 0, 0], ["Na", "9e", 0.5, 0, 0], ["Co", "3b", 0, 0, 0.5], ["Rh", "9d", 0.5, 0, 0.5], ["O", "6c", 0, 0, 0.233], ["O", "18h", 0.1618, 0.8382, 0.0997]]}}, "notes_on_the_results": {"notes": ["Through its 6 O, Na1 shares edges with 6 Na and 6 Rh, and corners with 6 Co. Through its 6 O, Na2 shares edges with 6 Na, 2 Co and 4 Rh, and corners with 6 Rh. Through its 6 O, Co shares edges with 6 Na and 6 Rh, and corners with 6 Na. Through its 6 O, Rh shares edges with 6 Na, 2 Co and 4 Rh, and corners with 6 Na.", "This is the lowest state found from five collinear starts. With the two compared states relaxed and with the full k-points, this state lies 13.8 meV per Co below parallel spins. Of the final runs with clear moments, the lowest is antiferromagnetic, with moments of up to 2.6 μB, and lies 8.9 meV per Co above the ground state.", "Occupations of the d shells' natural orbitals, out of 1 for each spin, with U = 2.3 eV on Co: Co, 1.00 × 3, 0.33 × 2 in both spins.", "With parallel spins, the high-spin state, with moments of up to 2.6 μB, lies 2 meV per atom higher.", "Whether the band gap is direct is left open, since the calculated cell is nearly 4 copies of a smaller one, whose bands it folds together."]}, "run_times": {"relaxation_and_ground_state": ["The learned potential PET-OMat, first guess at the structure, which DFT may not use (16 atoms): 9 s on 4 vCPUs (Intel Xeon).", "r²SCAN+U single point, 2 runs (16 atoms, 4×4×4 k-mesh, spin-polarised): 23 to 45 s each on 4 vCPUs (Intel Xeon).", "r²SCAN+U search for the lowest filling of the orbitals, 3 runs (16 atoms, 16 k-points, spin-polarised, light settings): 2.1 to 33 min each on 4 vCPUs (Intel Xeon), summing to 42 min.", "r²SCAN+U single point, 14 runs (16 atoms): from 9 s (48 k-points, light settings) to 2.4 min (48 k-points, spin-polarised) on 4 vCPUs (Intel Xeon), summing to 11 min.", "r²SCAN+U single point, 8 runs (spin-polarised): from 18 s (16 atoms, 120 k-points, light settings) to 14 min (16 atoms, 11×11×11 k-mesh) on 16 vCPUs (Intel Xeon), summing to 28 min.", "r²SCAN+U relaxation, 9 runs: from 14 s (16 atoms, 60 k-points, spin-polarised, 4 steps) to 2.7 min (32 atoms, 108 k-points, spin-polarised, 4 steps) on 16 vCPUs, summing to 8.1 min.", "r²SCAN+U single point with band energies (16 atoms, 6×6×6 k-mesh, bands at 60 k-points): 6 s on 16 vCPUs (Intel Xeon).", "r²SCAN+U single point with band energies, 2 runs (16 atoms, 6×6×6 k-mesh): 16 s (bands at 22 k-points) and 17 s (bands at 28 k-points) on 4 vCPUs (Intel Xeon).", "Together these used 13 vCPU-hours."]}}